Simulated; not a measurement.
{"formula": "FeCo", "space_group": "P-3m1", "property": "magnetic ground state among collinear orders", "method": {"name": "r²SCAN", "program": "dft", "known_error": "On metals of V to Ni other than oxides and halides in our tests, it told rightly whether a magnet has a net moment or is an antiferromagnet in 82 of 96, made strong magnets' net moments 14% too large on average, and gave moments to 13 of 22 that have no magnetic order. Its competing phases and elements may have used any of our builds. Put on one zero, their energies agreed within 0.13 meV per atom in nine of ten, but about one magnetic run in fifty ended in another state."}, "notes": ["The moments are spins alone, and a site's is that within a sphere whose radius is about 0.4 of its atom's shortest bond.", "A label such as Fe1 counts that element's sites, in the structure's order.", "Moments that are too large can reverse the polarisation's sign, as they do in iron.", "r²SCAN puts the magnetic metals Cr, Fe and Co too low in energy beside many of their compounds, so one that has been made can seem unstable, most of all where that element is among its competing phases.", "In our tests r²SCAN made most magnetic metals' net moments too large, a few by over half. A weak moment can be several times too large, and even a large one may not be real."], "caution": "Some of these results are doubtful; see the notes after them.", "values": {"magnetic_order": "ferromagnetic", "kind_of_order_is_decided_in_this_method": true, "net_moment_μB_per_formula_unit": 4.7, "magnetisation_T": 2.41, "site_moments_μB": {"Fe1": 2.98, "Fe2": 3.02, "Fe3": 2.91, "Co1": 1.99, "Co2": 2.0, "Co3": 1.94}, "spin_polarisation_at_fermi_level_percent": -35, "list_of_orders": [{"order": "parallel spins", "energy_meV_per_magnetic_atom": 0}, {"order": "spins opposed in none of the Co2–Fe2 pairs at 2.42 Å, none of the Co3–Fe3 pairs at 2.43 Å, none of the Co1–Co1 pairs at 2.46 Å and all of the Co2–Co2 pairs at 2.47 Å", "energy_meV_per_magnetic_atom": 83}, {"order": "spins opposed in none of the Co2–Fe2 pairs at 2.42 Å, none of the Co3–Fe3 pairs at 2.43 Å, all of the Co1–Co1 pairs at 2.46 Å and none of the Co2–Co2 pairs at 2.47 Å", "energy_meV_per_magnetic_atom": 102}, {"order": "spins opposed in all of the Co2–Fe2 pairs at 2.42 Å, none of the Co3–Fe3 pairs at 2.43 Å, none of the Co1–Co1 pairs at 2.46 Å and all of the Co2–Co2 pairs at 2.47 Å", "energy_meV_per_magnetic_atom": 209}]}, "measured": ["Measured on FeCo (phase not stated): saturation magnetisation 2.45 T (293 K, Permendur, nominal 50% Co 50% Fe).", "Measured on FeCo (phase not stated): saturation magnetisation 2.4 T (approximate value, 50% Co).", "Measured on FeCo (bcc, Im-3m): saturation magnetisation 2.45 T (300 K).", "Measured on CoFe (CsCl type (B2), Pm-3m): saturation moment per atom 2.35 μB (atomically ordered).", "Measured on Fe0.5Co0.5 (Pm-3m): saturation moment per atom 2.42 μB (magnetization).", "Measured on FeCo (Pm-3m): saturation moment per atom 2.4 μB (nearly complete atomic order)."], "structure": {"cell": {"a": 4.004, "c": 9.836}, "sites": [["Fe", "2c", 0, 0, 0.1254], ["Fe", "2d", "1/3", "2/3", 0.2901], ["Fe", "2d", "1/3", "2/3", 0.5457], ["Co", "2c", 0, 0, 0.3748], ["Co", "2d", "1/3", "2/3", 0.0436], ["Co", "2d", "1/3", "2/3", 0.7924]], "relaxed_in": "r²SCAN", "starting_structure": "a calculated one from the Alexandria database"}, "ground_state": {"method": "r²SCAN", "program": "dft", "energy_above_hull_meV_per_atom": 53}, "notes_on_the_results": {"notes": ["By their coarse meshes of k-points, the list's energies can be several meV off.", "The polarisation is averaged over about 0.1 eV, and is negative since it favours the minority spin.", "The crystal lies 53 meV per atom above another structure of this formula, a measured one (COD 9004229) in space group Pm-3m.", "This is the lowest state found from 50 collinear starts. The list's distances and energies, per Fe or Co atom, are from rougher runs with fewer k-points, on the structure relaxed from parallel spins. With the two compared states relaxed and with the full k-points, the best other state lies 81 meV per Fe or Co atom higher. The list leaves out further states, from +186 up."]}}